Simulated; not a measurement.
{"series": "Light impurities in TaSi₂, between the sites", "what_changes": "the guest", "about": "These values are gathered from the members' own records, and the series may have further members that aren't given here. A pair of members is compared in the methods that have both. The methods disagree on it if two put it in opposite orders, each by more than any stated margin, and it's otherwise too close to tell if one is within that margin. Signs are counted likewise. A percentage is null where the mean size is within the margin. Agreement between methods doesn't show that they're right.", "quantities": [{"quantity": "the static solution energy from the guest's element, in eV", "methods_and_checks": ["Calculated in VASP, in an ideal crystal, at r²SCAN's structures, which began from learned potentials' searches. The other methods are single points. We found no sound measurement for this sort of guest and host, so these values are unchecked."], "members": [{"member": "H", "note": "The guest's element is taken as H₂ gas.", "r²SCAN": 1.01, "r²SCAN+rVV10": 0.97, "PBEsol": 0.79, "RPBE": 1.09}, {"member": "He", "note": "The guest's element is taken as He gas.", "r²SCAN": 4.86, "r²SCAN+rVV10": 4.84, "PBEsol": 4.53, "RPBE": 4.74}, {"member": "B", "note": "The guest's element is taken as α-rhombohedral B.", "r²SCAN": 1.59, "r²SCAN+rVV10": 1.59, "PBEsol": 1.58, "RPBE": 1.6}, {"member": "C", "note": "The guest's element is taken as diamond, which is not its standard state.", "r²SCAN": 3.45, "r²SCAN+rVV10": 3.5, "PBEsol": 3.46, "RPBE": 3.27}, {"member": "N", "note": "The guest's element is taken as N₂ gas.", "r²SCAN": 1.77, "r²SCAN+rVV10": 1.68, "PBEsol": 1.64, "RPBE": 2.15}, {"member": "O", "note": "The guest's element is taken as O₂ gas.", "r²SCAN": -0.08, "r²SCAN+rVV10": -0.18, "PBEsol": -0.09, "RPBE": 0.4}, {"member": "F", "note": "The guest's element is taken as F₂ gas.", "r²SCAN": 0.91, "r²SCAN+rVV10": 0.85, "PBEsol": 1.05, "RPBE": 1.34}, {"member": "P", "note": "The guest's element is taken as P₂ gas, which is not its standard state.", "r²SCAN": 3.15, "r²SCAN+rVV10": 2.99, "PBEsol": 2.82, "RPBE": 3.36}, {"member": "S", "note": "The guest's element is taken as S₂ gas, which is not its standard state. In its lowest form the guest has taken a host atom's site, and pushed that atom out. In the lowest interstitial at least one of the host's atoms has left its own site, which may take a high barrier. The values assume that such an atom stays near, though it may go off altogether and leave the guest with a vacancy. By the quicker settings, the guest in the undisturbed crystal lies about 0.5 eV higher, and would have a higher solution energy, a stronger binding to vacancies and perhaps a lower barrier, by up to that much. Its own record lists a doubt.", "r²SCAN": 4.57, "r²SCAN+rVV10": 4.41, "PBEsol": 4.11, "RPBE": 4.68}, {"member": "Cl", "note": "The guest's element is taken as Cl₂ gas.", "r²SCAN": 6.69, "r²SCAN+rVV10": 6.53, "PBEsol": 6.26, "RPBE": 6.68}, {"member": "Ar", "note": "The guest's element is taken as Ar gas.", "r²SCAN": 11.71, "r²SCAN+rVV10": 11.58, "PBEsol": 11.22, "RPBE": 11.65}, {"member": "Br", "note": "The guest's element is taken as Br₂ gas, which is not its standard state. In its lowest form the guest has taken a host atom's site, and pushed that atom out. In the lowest interstitial at least one of the host's atoms has left its own site, which may take a high barrier. The values assume that such an atom stays near, though it may go off altogether and leave the guest with a vacancy. Its own record lists a doubt.", "r²SCAN": 7.58, "r²SCAN+rVV10": 7.42, "PBEsol": 7.12, "RPBE": 7.6}, {"member": "I", "note": "The guest's element is taken as I₂ gas, which is not its standard state. In its lowest form the guest has taken a host atom's site, and pushed that atom out. In the lowest interstitial at least one of the host's atoms has left its own site, which may take a high barrier. The values assume that such an atom stays near, though it may go off altogether and leave the guest with a vacancy. Its own record lists a doubt.", "r²SCAN": 8.48, "r²SCAN+rVV10": 8.26, "PBEsol": 7.78, "RPBE": 8.39}], "agreement": {"margin": 0.03, "all methods": {"on_each_member's_sign": {"agree": 12, "disagree": 1}, "on_each_pair's_order": {"agree": 76, "disagree": 2}}, "r²SCAN+rVV10 against r²SCAN": {"on_each_member's_sign": {"agree": 13, "disagree": 0}, "on_each_pair's_order": {"agree": 78, "disagree": 0}, "mean_difference": -0.0962, "mean_absolute_difference_as_percent_of_the_mean_size": 2.4, "mean_absolute_difference_in_changes_between_members_as_percent_of_their_mean_size": 2.3}, "PBEsol against r²SCAN": {"on_each_member's_sign": {"agree": 13, "disagree": 0}, "on_each_pair's_order": {"agree": 77, "disagree": 1}, "mean_difference": -0.263, "mean_absolute_difference_as_percent_of_the_mean_size": 6.7, "mean_absolute_difference_in_changes_between_members_as_percent_of_their_mean_size": 7.2}, "RPBE against r²SCAN": {"on_each_member's_sign": {"agree": 12, "disagree": 1}, "on_each_pair's_order": {"agree": 76, "disagree": 2}, "mean_difference": 0.0969, "mean_absolute_difference_as_percent_of_the_mean_size": 3.9, "mean_absolute_difference_in_changes_between_members_as_percent_of_their_mean_size": 6.2}}}, {"quantity": "the static migration barrier in the easiest direction, in eV", "methods_and_checks": [{"for": ["H"], "about": "Calculated in VASP, in an ideal crystal, at r²SCAN's structures, which began from learned potentials' searches. The other methods are single points. A check against measurements of hydrogen in compounds had too few cases for a verdict."}, {"for": ["He", "F", "P", "S", "Cl", "Ar", "Br", "I"], "about": "Calculated in VASP, in an ideal crystal, at r²SCAN's structures, which began from learned potentials' searches. The other methods are single points. We found no sound measurement for this sort of guest and host, so these values are unchecked."}, {"for": ["B", "C", "N", "O"], "about": "Calculated in VASP, in an ideal crystal, at r²SCAN's structures, which began from learned potentials' searches. The other methods are single points. A check against measurements of B, C, N or O in compounds had too few cases for a verdict."}], "members": [{"member": "H", "r²SCAN": 0.42, "r²SCAN+rVV10": 0.43, "PBEsol": 0.47, "RPBE": 0.41}, {"member": "He", "note": "With vacancies in equilibrium, r²SCAN has at most about 10^-9 of the guests as interstitials at 400 °C.", "r²SCAN": 0.53, "r²SCAN+rVV10": 0.53, "PBEsol": 0.54, "RPBE": 0.56}, {"member": "B", "note": "With vacancies in equilibrium, r²SCAN has at most about 10^-3 of the guests as interstitials at 400 °C.", "r²SCAN": 2.05, "r²SCAN+rVV10": 2.06, "PBEsol": 1.99, "RPBE": 1.82}, {"member": "C", "note": "With vacancies in equilibrium, r²SCAN has at most about 10^-2 of the guests as interstitials at 400 °C.", "r²SCAN": 0.82, "r²SCAN+rVV10": 0.79, "PBEsol": 0.57, "RPBE": 0.67}, {"member": "N", "note": "Its own record lists a doubt.", "r²SCAN": 0.96, "r²SCAN+rVV10": 0.95, "PBEsol": 0.75, "RPBE": 0.71}, {"member": "O", "r²SCAN": 0.46, "r²SCAN+rVV10": 0.48, "PBEsol": 0.49, "RPBE": 0.44}, {"member": "F", "note": "With vacancies in equilibrium, r²SCAN has at most about 10^-6 of the guests as interstitials at 400 °C.", "r²SCAN": 0.6, "r²SCAN+rVV10": 0.6, "PBEsol": 0.5, "RPBE": 0.52}, {"member": "P", "note": "With vacancies in equilibrium, r²SCAN has at most about 10^-31 of the guests as interstitials at 400 °C. Its own record lists a doubt.", "r²SCAN": 0.8, "r²SCAN+rVV10": 0.79, "PBEsol": 0.66, "RPBE": 0.63}, {"member": "S", "note": "In its lowest form the guest has taken a host atom's site, and pushed that atom out. In the lowest interstitial at least one of the host's atoms has left its own site, which may take a high barrier. The values assume that such an atom stays near, though it may go off altogether and leave the guest with a vacancy. By the quicker settings, the guest in the undisturbed crystal lies about 0.5 eV higher, and would have a higher solution energy, a stronger binding to vacancies and perhaps a lower barrier, by up to that much. With vacancies in equilibrium, r²SCAN has at most about 10^-31 of the guests as interstitials at 400 °C. Its own record lists a doubt.", "r²SCAN": 0.81, "r²SCAN+rVV10": 0.79, "PBEsol": 0.61, "RPBE": 0.52}, {"member": "Cl", "note": "With vacancies in equilibrium, r²SCAN has at most about 10^-29 of the guests as interstitials at 400 °C. Its own record lists a doubt.", "r²SCAN+rVV10": 0.82, "PBEsol": 0.9, "RPBE": 0.82}, {"member": "Ar", "note": "With vacancies in equilibrium, r²SCAN has at most about 10^-26 of the guests as interstitials at 400 °C. Its own record lists a doubt.", "r²SCAN": 0.94, "r²SCAN+rVV10": 0.98, "PBEsol": 1.02, "RPBE": 0.85}, {"member": "Br", "note": "In its lowest form the guest has taken a host atom's site, and pushed that atom out. In the lowest interstitial at least one of the host's atoms has left its own site, which may take a high barrier. The values assume that such an atom stays near, though it may go off altogether and leave the guest with a vacancy. With vacancies in equilibrium, r²SCAN has at most about 10^-29 of the guests as interstitials at 400 °C. Its own record lists a doubt.", "r²SCAN": 1.27, "r²SCAN+rVV10": 1.26, "PBEsol": 1.13, "RPBE": 1.07}, {"member": "I", "note": "In its lowest form the guest has taken a host atom's site, and pushed that atom out. In the lowest interstitial at least one of the host's atoms has left its own site, which may take a high barrier. The values assume that such an atom stays near, though it may go off altogether and leave the guest with a vacancy. With vacancies in equilibrium, r²SCAN has at most about 10^-29 of the guests as interstitials at 400 °C. Its own record lists a doubt.", "r²SCAN": 2.89, "r²SCAN+rVV10": 2.91, "PBEsol": 2.8, "RPBE": 2.64}]}, {"quantity": "log₁₀ of a lone interstitial's diffusivity in m²/s, in the fastest direction at 400 °C, by transition-state theory with the guest's own vibrations", "methods_and_checks": [{"for": ["H"], "about": "Calculated in VASP, in an ideal crystal, at r²SCAN's structures, which began from learned potentials' searches. The other methods are single points. A check against measurements of hydrogen in compounds had too few cases for a verdict."}, {"for": ["He", "F", "P", "S", "Cl", "Ar", "Br", "I"], "about": "Calculated in VASP, in an ideal crystal, at r²SCAN's structures, which began from learned potentials' searches. The other methods are single points. We found no sound measurement for this sort of guest and host, so these values are unchecked."}, {"for": ["B", "C", "N", "O"], "about": "Calculated in VASP, in an ideal crystal, at r²SCAN's structures, which began from learned potentials' searches. The other methods are single points. A check against measurements of B, C, N or O in compounds had too few cases for a verdict."}], "members": [{"member": "H", "r²SCAN": -9.5, "r²SCAN+rVV10": -9.6, "PBEsol": -9.7, "RPBE": -9.3}, {"member": "He", "note": "With vacancies in equilibrium, r²SCAN has at most about 10^-9 of the guests as interstitials at 400 °C.", "r²SCAN": -9.9, "r²SCAN+rVV10": -9.9, "PBEsol": -9.9, "RPBE": -10.1}, {"member": "B", "note": "With vacancies in equilibrium, r²SCAN has at most about 10^-3 of the guests as interstitials at 400 °C.", "r²SCAN": -21.0, "r²SCAN+rVV10": -21.1, "PBEsol": -20.6, "RPBE": -19.3}, {"member": "C", "note": "With vacancies in equilibrium, r²SCAN has at most about 10^-2 of the guests as interstitials at 400 °C.", "r²SCAN": -11.9, "r²SCAN+rVV10": -11.7, "PBEsol": -10.4, "RPBE": -11.1}, {"member": "N", "note": "Its own record lists a doubt.", "r²SCAN": -13.6, "r²SCAN+rVV10": -13.6, "PBEsol": -12.2, "RPBE": -11.9}, {"member": "O", "r²SCAN": -10.3, "r²SCAN+rVV10": -10.4, "PBEsol": -10.2, "RPBE": -9.8}, {"member": "F", "note": "With vacancies in equilibrium, r²SCAN has at most about 10^-6 of the guests as interstitials at 400 °C.", "r²SCAN": -10.9, "r²SCAN+rVV10": -10.9, "PBEsol": -10.4, "RPBE": -10.4}, {"member": "P", "note": "With vacancies in equilibrium, r²SCAN has at most about 10^-31 of the guests as interstitials at 400 °C. Its own record lists a doubt.", "r²SCAN": -12.4, "r²SCAN+rVV10": -12.3, "PBEsol": -11.3, "RPBE": -11.1}, {"member": "S", "note": "In its lowest form the guest has taken a host atom's site, and pushed that atom out. In the lowest interstitial at least one of the host's atoms has left its own site, which may take a high barrier. The values assume that such an atom stays near, though it may go off altogether and leave the guest with a vacancy. By the quicker settings, the guest in the undisturbed crystal lies about 0.5 eV higher, and would have a higher solution energy, a stronger binding to vacancies and perhaps a lower barrier, by up to that much. With vacancies in equilibrium, r²SCAN has at most about 10^-31 of the guests as interstitials at 400 °C. Its own record lists a doubt.", "r²SCAN": -13.4, "r²SCAN+rVV10": -13.3, "PBEsol": -11.8, "RPBE": -11.4}, {"member": "Cl", "note": "With vacancies in equilibrium, r²SCAN has at most about 10^-29 of the guests as interstitials at 400 °C. Its own record lists a doubt.", "r²SCAN+rVV10": -12.8, "PBEsol": -13.4, "RPBE": -12.8}, {"member": "Ar", "note": "With vacancies in equilibrium, r²SCAN has at most about 10^-26 of the guests as interstitials at 400 °C. Its own record lists a doubt.", "r²SCAN": -14.3, "r²SCAN+rVV10": -14.5, "PBEsol": -14.7, "RPBE": -13.6}, {"member": "Br", "note": "In its lowest form the guest has taken a host atom's site, and pushed that atom out. In the lowest interstitial at least one of the host's atoms has left its own site, which may take a high barrier. The values assume that such an atom stays near, though it may go off altogether and leave the guest with a vacancy. With vacancies in equilibrium, r²SCAN has at most about 10^-29 of the guests as interstitials at 400 °C. Its own record lists a doubt.", "r²SCAN": -17.0, "r²SCAN+rVV10": -17.0, "PBEsol": -15.8, "RPBE": -15.4}, {"member": "I", "note": "In its lowest form the guest has taken a host atom's site, and pushed that atom out. In the lowest interstitial at least one of the host's atoms has left its own site, which may take a high barrier. The values assume that such an atom stays near, though it may go off altogether and leave the guest with a vacancy. With vacancies in equilibrium, r²SCAN has at most about 10^-29 of the guests as interstitials at 400 °C. Its own record lists a doubt.", "r²SCAN": -28.9, "r²SCAN+rVV10": -29.0, "PBEsol": -28.2, "RPBE": -27.0}]}]}